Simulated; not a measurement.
{"formula": "Ti3SnO7", "space_group": "P2_1/m", "property": "vacancy", "of": {"defect": "Sn vacancy", "charge": 0}, "method": {"name": "r²SCAN supercell, relaxed in a fixed cell", "program": "dft", "known_error": "In 25 pure metals the vacancy's energy was 0.3 eV from the measured one on average and up to 1.1 eV off, and five vacancies other than O's in compounds with a gap were 0.2 to 1.1 eV too low; no alloy or metallic compound was checked, and of magnetic compounds only two oxides, whose O vacancies were 0.3 and 0.9 eV too high."}, "notes": ["It is in a supercell of 88 atoms that repeats every 10.0 Å.", "Only the neutral defect was calculated, though in a crystal with a gap a charged one may cost less.", "The values leave out spin–orbit coupling.", "The remaining notes are on the crystal's structure and ground state.", "The gap in r²SCAN is typically 20 to 30% too narrow, by our tests."], "caution": "Some of these results are doubtful; see the notes after them.", "values": {"formation_energy_with_its_atom_put_in_its_element_eV": 2.01, "element_as": "grey Sn (space group Fd-3m)", "change_of_net_moment_muB": 0.0}, "structure": {"cell": {"a": 6.561, "b": 3.779, "c": 10.748, "beta": 97.94}, "sites": [["Ti", "2e", 0.0485, 0.25, 0.3951], ["Ti", "2e", 0.1942, 0.25, 0.0649], ["Ti", "2e", 0.7497, 0.25, 0.156], ["Sn", "2e", 0.5007, 0.25, 0.6385], ["O", "2e", 0.0688, 0.25, 0.2169], ["O", "2e", 0.2397, 0.25, 0.8818], ["O", "2e", 0.3422, 0.25, 0.4505], ["O", "2e", 0.458, 0.25, 0.1235], ["O", "2e", 0.7484, 0.25, 0.3271], ["O", "2e", 0.8567, 0.25, 0.9806], ["O", "2e", 0.9684, 0.25, 0.5727]], "relaxed_in": "r²SCAN", "starting_structure": "a guess, made by putting other elements into another crystal's structure, and relaxing or resizing it with learned potentials"}, "ground_state": {"method": "r²SCAN", "program": "dft", "energy_above_hull_meV_per_atom": 36, "magnetic_order": "none"}, "notes_on_the_results": {"notes": ["Another defect let the crystal relax to a form that is 3 meV per atom lower, so the crystal is unstable at 0 K.", "With no atom moved, it would take 3.96 eV in a run without spin, and perhaps far less with spin. In the unrelaxed cell, electrons or holes crowd the bands, for which our own rough estimate has taken 0.22 eV off. Without such corrections, relaxing gains 2.17 eV.", "Relaxing moves the nearest atoms: 5 O by up to 0.44 Å outwards. The distances that shorten by 0.4 Å or more, to under 3.6 Å, are 1 O–O from 3.14 to 2.68 Å and 1 O–O from 3.70 to 3.10 Å.", "The crystal's gap in r²SCAN is 1.67 eV, and the vacancy leaves 2.0 empty states in it, about 0.7 eV above the valence band. Its filled levels lie up to about 0.1 eV above the valence band.", "Many real oxides, nitrides and halides trap a hole on one or two anions beside a cation's vacancy, and a functional without exact exchange tends to spread it. So such a vacancy's empty levels may lie much deeper in the gap, and nothing here shows that it is a shallow acceptor.", "The vacancy is set against the supercell relaxed without it, which lies 0.08 eV under the undistorted crystal. A learned potential (PET-OMat) gave DFT its first guess, and found no other low minimum by pushing the atoms around this vacancy. From the undistorted crystal, DFT reached the same energy. Four further starting structures for DFT had a new bond between two of the vacancy's anions. Those gave no clearly lower form. Also relaxed: the same site from a starting structure with bonded anions, 2.28 eV higher (its largest move is O's 2.49 Å and its shortest new contact is O–O at 1.44 Å); the same site from a starting structure with bonded anions, 2.75 eV higher (its largest move is O's 2.93 Å and its shortest new contact is O–O at 1.44 Å); the same site from a starting structure with bonded anions, 2.86 eV higher (its largest move is O's 1.54 Å and its shortest new contact is O–O at 1.44 Å); the same site from a starting structure with bonded anions, 2.93 eV higher.", "The crystal lies above a mixture that has elemental Sn, so Sn's chemical potential in it may be above the element's, which would raise the energy by as much."]}, "run_times": {"this_property": ["The learned potential PET-OMat, relaxations of a supercell with a vacancy (87 atoms, 1 defect position): 71 s on 16 vCPUs (AMD EPYC).", "r²SCAN relaxation in a fixed cell, 7 runs (9 k-points): from 46 s (88 atoms, 6 steps) to 2.5 min (87 atoms, 18 steps) on 16 vCPUs (AMD EPYC), summing to 9.8 min.", "r²SCAN single point, 15 runs: from 25 s (87 atoms, 9 k-points) to 84 s (87 atoms, 9 k-points, spin-polarised) on 16 vCPUs (AMD EPYC), summing to 12 min.", "r²SCAN single point, 2 runs (22 atoms): 11 s (36 k-points) and 18 s (72 k-points) on 4 vCPUs (AMD EPYC).", "Together these used 6.1 vCPU-hours.", "Its runs, timed or not, include those on the perfect crystal, but not any shared ones behind its element's energy."]}}